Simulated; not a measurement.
{"formula": "La3Cu2Ga7", "space_group": "R-3m", "property": "plasma frequency and Fermi velocity", "method": {"name": "r²SCAN", "program": "The DFT code and BoltzTraP2 26.3.1", "known_error": "In our tests on 28 metals, its plasma frequencies missed the measured ones by 13% in the median and were mostly too high, most of all in the magnets Fe and FeSn, at 1.7 and 2.6 times the measured."}, "notes": ["BoltzTraP2 interpolated the bands from 266 irreducible k-points. The sums over the Fermi surface are at 300 K, without spin–orbit coupling. The plasma frequency is Drude's, unscreened. All electrons are taken to have one mean free path λ, which isn't calculated. Correlations that make electrons heavier are left out."], "structure": {"cell": {"a": 5.588, "c": 25.916}, "sites": [["La", "3a", 0, 0, 0], ["La", "6c", 0, 0, 0.1422], ["Cu", "6c", 0, 0, 0.3374], ["Ga", "3b", 0, 0, 0.5], ["Ga", "18h", 0.1613, 0.8387, 0.2563]], "relaxed_in": "r²SCAN", "starting_structure": "a calculated one from the Alexandria database"}, "values": {"plasma_frequency_eV": 3.71, "rms_fermi_velocity_1e5_m_per_s": 4.93, "resistivity_times_mean_free_path_1e-16_ohm_m2": 20.5, "lowest_plasma_frequency_eV": 3.29, "highest_plasma_frequency_eV": 3.9, "resistivity_times_mean_free_path_along_best_axis_1e-16_ohm_m2": 18.8, "resistivity_times_mean_free_path_along_worst_axis_1e-16_ohm_m2": 24.9}, "ground_state": {"method": "r²SCAN", "program": "dft", "energy_above_hull_meV_per_atom": 104, "magnetic_order": "none"}, "notes_on_the_results": {"notes": ["The plasma frequency is 3.90 eV in the ab plane and 3.29 along c, with a root mean square of 3.71. On their own k-mesh, these sums have 0.42 states per eV and atom at the Fermi level.", "The resistivity times λ is 18.8 × 10⁻¹⁶ Ω m² in the ab plane and 24.9 along c, with a harmonic mean of 20.5."]}, "run_times": {"this_property": ["r²SCAN single point with band energies (12 atoms, 196 k-points, bands at 42 k-points): 46 s on 4 vCPUs (Intel Xeon).", "r²SCAN single point with band energies, 4 runs (12 atoms, 196 k-points): from 10 s (bands at 98 k-points) to 45 s (bands at 320 k-points) on 16 vCPUs, summing to 96 s.", "BoltzTraP2, band interpolation and Boltzmann transport, 3 runs (12 atoms, 6 bands): from 5 s (42 irreducible k-points) to 7 s (266 irreducible k-points) on 4 vCPUs (AMD EPYC), summing to 18 s.", "Together these used 30 vCPU-minutes."]}}